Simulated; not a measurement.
{"formula": "In4As3P", "space_group": "Pmm2", "property": "point defect", "of": {"defect": "interstitial H"}, "method": {"name": "r²SCAN+rVV10 supercell at one k-point, searched from several starting structures in PBEsol, corrected for its size, and set against HSE06's band edges", "program": "VASP 6.6.1, with our DFT code for the band edges and the permittivity, and pydefect 0.10.1 for the correction", "known_error": "Hydrogen's levels were 0.07 eV from measured ones on average in eight semiconductors; formation energies were 0.5 eV off for Schottky and Frenkel pairs, nearly all in halides, and a like calculation of neutral oxygen vacancies was 0.8 eV off."}, "notes": ["Charges from +1 to −1 were calculated, in a supercell of 48 atoms whose images lie 10.4 Å apart. There, at one mean-value k-point, away from Γ, VASP relaxed twelve defect structures with PBEsol, and then, with r²SCAN+rVV10, the best at each charge that the defect held. A relaxation stops, often at its first step in the second functional, once it is predicted to gain under 4 meV more in the first or 8 meV in the second, and that gain is counted. One that runs out of steps may have up to 50 meV left. The size correction (after Kumagai and Oba) uses a static permittivity of 13.7 to 14.4 by axis, from our DFT code's perturbation theory with r²SCAN. That functional gives this crystal a direct gap of only 0.36 eV, so the permittivity is a rough one, from a coarse k-mesh that avoids the points of high symmetry.", "H₂ is taken as no richer than at 1000 K and 1 bar, and all else is at 0 K."], "caution": "Some of these results are doubtful; see the notes after them.", "values": {"host_band_gap_eV": 0.64, "stable_charges": [1, 0], "transition_levels": [{"charges": "+1/0", "above_valence_band_eV": 0.63, "below_conduction_band_eV": 0.0, "kind": "shallow donor"}], "formation_energy_with_fermi_level_at_valence_band_top_eV": {"+1": 1.07, "0": 1.7, "-1": 2.93}, "formation_energy_with_fermi_level_in_mid_gap_eV": 1.39, "growth_for_these_energies": {"favours_the_defect": "most", "chemical_potentials_from_elements_at_0_K_eV": {"H": -0.71}, "in_equilibrium_with": ["H₂ gas at 1000 K and 1 bar"]}}, "structure": {"cell": {"a": 4.264, "b": 8.531, "c": 6.032}, "sites": [["In", "1a", 0, 0, 0], ["In", "1b", 0, 0.5, 0.0151], ["In", "2h", 0.5, 0.2559, 0.4998], ["As", "1c", 0.5, 0, 0.2544], ["As", "2g", 0, 0.2536, 0.7538], ["P", "1d", 0.5, 0.5, 0.2532]], "relaxed_in": "r²SCAN+rVV10", "starting_structure": "a calculated one from the Materials Project"}, "ground_state": {"method": "r²SCAN+rVV10", "program": "our DFT code", "energy_above_hull_meV_per_atom": 2, "magnetic_order": "none"}, "notes_on_the_results": {"notes": ["Aligned by the mean electrostatic potential, HSE06's valence-band top lies 0.16 eV below r²SCAN+rVV10's, and its conduction-band bottom 0.15 eV above r²SCAN+rVV10's, whose gap is 0.33 eV with the supercell's settings. Unless it is said below, a deep level stays put while those edges move, so its depth changes by that edge's shift.", "The level (+1/0) is shallow: no deeper state of its electron was found by a search that began in PBEsol, and a hydrogen-like model with a calculated band mass of 0.057 free-electron masses binds it by under 0.01 eV. No negative state was found to be stable in the gap (though the crossing (+1/−1) lies only 0.30 eV inside the conduction band).", "At a charge of +1, it has 1 P at 1.44 Å.", "At a charge of −1 it or the atoms near it can rearrange, but the best such structure that was found misses being stable by 0.60 eV where it comes nearest: it has 2 In at 2.04 to 2.21 Å.", "Only its likeliest places were calculated, so a lower one may have been missed. With so narrow a gap in r²SCAN the bands are far from parabolic, so the band mass is rough, and so is a shallow level's depth. Only the nearest neighbours are listed, so longer bonds may be left out.", "The remaining notes are on the crystal's structure and ground state.", "In r²SCAN+rVV10, a gap as narrow as this crystal's is often half the real one, or less."]}, "run_times": {"this_property": ["Our DFT code, r²SCAN single point, 2 runs (8 atoms): 10 s (54 k-points) and 20 s (180 k-points) on 4 vCPUs (AMD EPYC).", "Our DFT code, r²SCAN single point with band energies (8 atoms, 108 k-points, bands at 135 k-points): 10 s on 16 vCPUs (AMD EPYC).", "Our DFT code, r²SCAN single point with band energies, 3 runs (8 atoms, 108 k-points): from 10 s (bands at 4 k-points) to 14 s (bands at 17 k-points) on 4 vCPUs (AMD EPYC), summing to 35 s.", "Our DFT code, HSE06 single point with band energies (8 atoms, 108 k-points, bands at 3 k-points): 2.3 min on 16 vCPUs (AMD EPYC).", "Our DFT code, r²SCAN DFPT permittivity and Born charges with their ground state (8 atoms, 54 k-points): 87 s on 16 vCPUs (AMD EPYC).", "Our DFT code, r²SCAN DFPT Γ-point phonons with their ground state (8 atoms, 54 k-points): 7.7 min on 16 vCPUs (AMD EPYC).", "pydefect, finite-size charge corrections, 13 runs: 2 to 3 s each on 4 vCPUs (AMD EPYC), summing to 38 s.", "Its runs, timed or not, include those on the perfect crystal, and any on an element, but not those behind its hull of competing phases."]}}